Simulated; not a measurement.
{"formula": "ZrAgGaAl", "space_group": "Pmmm", "property": "Bader charges", "method": {"name": "r²SCAN, with Bader's analysis of the density", "program": "our DFT code", "known_error": "In our tests on over 100 crystals, our DFT code's and VASP's mean charges of an element differed by 0.01 e in the median, and by about 0.3 e at most, in perchlorates, where our DFT code's match a calculation with all the electrons."}, "notes": ["A Bader charge is not an oxidation state: in a salt it's usually smaller, and in an alloy it also counts how the atoms share the space.", "Our own script averages the atoms' charges, and gives any maximum of the density on a bond between two like atoms of a non-metal or metalloid to those atoms.", "Electrons between the atoms, as in an electride, count as an atom's unless the density has a maximum there."], "structure": {"cell": {"a": 3.983, "b": 4.128, "c": 4.27}, "sites": [["Zr", "1a", 0, 0, 0], ["Ag", "1g", 0, 0.5, 0.5], ["Ga", "1f", 0.5, 0.5, 0], ["Al", "1d", 0.5, 0, 0.5]], "relaxed_in": "r²SCAN", "starting_structure": "a calculated one from the Alexandria database"}, "values": {"mean_charges_e": {"Zr": 1.27, "Ag": -0.9, "Ga": -0.63, "Al": 0.26}, "mean_basin_volumes_Å3": {"Zr": 15.2, "Ag": 20.8, "Ga": 18.9, "Al": 15.2}}, "ground_state": {"method": "r²SCAN", "program": "our DFT code", "energy_above_hull_meV_per_atom": 82, "magnetic_order": "none"}, "run_times": {"this_property": ["Our DFT code, r²SCAN single point with Bader charges (4 atoms, 2,904 k-points): 24 s on 4 vCPUs (AMD EPYC)."]}}